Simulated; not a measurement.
{"what": "The passage of one Mn atom through monolayer h-BN with a 21.8° tilt boundary of pentagons and heptagons, with N–N bonds.", "series": ["Metals through monolayer h-BN with a 21.8° tilt boundary of pentagons and heptagons, with N–N bonds (the metal changes)", "Mn through openings in monolayer h-BN (the opening changes)"], "method": "Plane-wave PAW DFT in our DFT code, with a smooth cutoff about 510 eV, Gaussian smearing of 0.01 eV, a dipole correction and a search for lower electronic states at each minimum and top. Structures, and every value that names no other method, are from r²SCAN+rVV10 on Γ alone, at its own lattice constant. The values of HSE06+rVV10, rev-vdW-DF2, RPBE are single points at those structures, and not their own minima or saddles. HSE06's rVV10 has our DFT code's own fitted damping. RPBE has no dispersion. The periodic cell is neutral, with one guest, and the sheet free-standing, with no substrate, metal film or field. Energies are static, with no zero-point or thermal terms, and with collinear spin and no spin–orbit coupling.", "search": "The learned potential PET-MAD-S 1.6 proposed the structures: it dropped the atom on up to ten spots of each face (or of one, where they're alike) and put it at 16 random places in the sheet, all within 2.3 Å of the defect's middle, and relaxed 14 ways through, of which 3 had their minima relaxed in DFT. The minima and tops given here were then relaxed in r²SCAN+rVV10, with every atom free and the cell fixed, the tops by a climbing elastic band. The atom was also dropped into the widest channel in r²SCAN+rVV10 itself. The path is the lowest over all those hops, which may be joined through copies by symmetry. Hops that looked far lower than the highest weren't climbed. No path was tried on which the atom stays behind in place of one of the sheet's, so a lower route may exist.", "lab_check": "The barriers are unchecked, as we found no measured one for a metal's passage through a known opening. Against related measurements, mostly on supported sheets or bulk crystals, r²SCAN+rVV10 missed two of our marks. Taking a top under the free atom's energy plus 0.3 eV as passable, it gave 4 of 5 reported outcomes (3 of them inferred with DFT's help), but not the only one that was blocked, Au at bilayer silica. For K on graphene it gave a binding 46% (0.46 eV) stronger, and a height just over 7% lower, than those on graphite, against marks of 25% and 7%. It met our marks on 6 bond lengths in graphene's holes (1.2% off on average; 4 are EXAFS fits of N-doped carbon powders) and on adatoms' sites and magnetism (5 of 6 right, but not Co's site).", "known_errors": "The search can miss a lower path or minimum. A second one, with other random starts and twice the effort, moved 5 of 58 random cases' barriers by over 0.1 eV: one down by 0.4 eV (53%), and four up by 8 to 14%. Another learned potential led DFT to a barrier over 0.1 eV lower in 2 of 27 (by 4 to 5%), and to such a deeper minimum in 1 of 28 (by 7% of its binding). Cells about twice as large moved 10 barriers by 0.05 eV on average (1.5% of their mean, but 45% of the smallest), and their binding energies by up to 7%, though the cases that depend most on the k-mesh weren't among them. In 4 cases VASP, on the same structures, differed by up to 0.02 eV in the barrier (at most 8%) and up to 0.13 eV in the binding energy (29% of that one).", "definitions": "A minimum counts if the guest has pulled none of the sheet's atoms from its place and lies within 3.1 Å of the defect's axis, or else only where no other was found. A landing is the lowest such one that an atom dropped from that side relaxed into, which can lie within the sheet, or at which the proposed paths stopped at over 0.5 Å from the middle on that side, if the way from there has the same top. A barrier is the path's top over that landing, so it leaves out the energy to get away again afterwards. The binding energy is the free atom's and the empty sheet's, less that of the deepest minimum that counts, which needn't lie on the path. A height is over the sheet's middle plane, as that lies about the atom. The solid metal is Mn started in its antiferromagnetic γ form, which in r²SCAN+rVV10 slides to bcc.", "empty_sheet": {"cell": "B48N48", "unstrained_lattice_constant_A": 2.499, "faces_are_alike": false, "widest_straight_channel_radius_to_the_nuclei_A": 1.58, "buckling_A": 2.12, "cell_moment_muB": {"r²SCAN+rVV10": 0.0, "HSE06+rVV10": 0.0, "rev-vdW-DF2": 0.0, "RPBE": 0.0}, "highest_filled_and_lowest_empty_level_from_the_upper_vacuum_eV": {"r²SCAN+rVV10": [-5.38, -2.06], "HSE06+rVV10": [-5.95, -1.81]}, "about": "The cell holds two opposed boundaries, 9.7 Å apart, and its sides were relaxed before the guest came. The second has the other element's like bonds, and the levels can be its."}, "free_atom_moment_muB": {"r²SCAN+rVV10": 5.0, "HSE06+rVV10": 5.0, "rev-vdW-DF2": 5.0, "RPBE": 5.0}, "outcome": "A trap lies on the path, out of which the atom has to climb about 1.6 eV in r²SCAN+rVV10, more than the barrier from above. On the way from below the atom meets a trap, out of which it has to climb about 1.9 eV in r²SCAN+rVV10, more than the barrier from that side.", "energies": {"barrier_from_above_eV": {"r²SCAN+rVV10": 0.96, "HSE06+rVV10": 1.54, "rev-vdW-DF2": 0.97, "RPBE": 1.07}, "barrier_from_below_eV": {"r²SCAN+rVV10": 0.89, "HSE06+rVV10": 1.49, "rev-vdW-DF2": 0.91, "RPBE": 1.12}, "binding_energy_eV": {"r²SCAN+rVV10": 1.13, "HSE06+rVV10": 0.56, "rev-vdW-DF2": 1.08, "RPBE": 0.97}, "top_over_the_free_atom_eV": {"r²SCAN+rVV10": 0.73, "HSE06+rVV10": 1.31, "rev-vdW-DF2": 0.76, "RPBE": 1.19}, "top_over_the_deepest_minimum_eV": {"r²SCAN+rVV10": 1.86, "HSE06+rVV10": 1.87, "rev-vdW-DF2": 1.83, "RPBE": 2.16}, "deepest_minimum_over_the_solid_metal_eV": {"r²SCAN+rVV10": 2.32}, "top_over_the_solid_metal_eV": {"r²SCAN+rVV10": 4.18}, "deepest_minimum_over_an_adatom_on_the_perfect_sheet_eV": {"r²SCAN+rVV10": -0.96, "HSE06+rVV10": -0.38, "rev-vdW-DF2": -0.91, "RPBE": -1.04}, "top_over_an_adatom_on_the_perfect_sheet_eV": {"r²SCAN+rVV10": 0.89, "HSE06+rVV10": 1.49, "rev-vdW-DF2": 0.92, "RPBE": 1.12}}, "agreement": {"barrier_from_above": "The 4 functionals span 0.58 eV (60% of r²SCAN+rVV10's value), and agree on the sign.", "binding_energy": "The 4 functionals span 0.57 eV (50% of r²SCAN+rVV10's value), and agree on the sign.", "top_over_the_free_atom": "The 4 functionals span 0.58 eV (79% of r²SCAN+rVV10's value), and agree on the sign."}, "landing_from_above": {"height_A": 3.09, "nearest_neighbours_A": {"N": [3.25, 3.25], "B": [3.54, 3.54, 3.63, 3.63]}, "guest_hirshfeld_moment_muB": 5.0, "guest_bader_charge_e": 0.08, "largest_move_of_a_sheet_atom_A": 0.03, "cell_moment_muB": {"r²SCAN+rVV10": 5.0, "HSE06+rVV10": 5.0, "rev-vdW-DF2": 5.0, "RPBE": 5.0}, "highest_filled_and_lowest_empty_level_from_the_upper_vacuum_eV": {"r²SCAN+rVV10": [-4.39, -2.64], "HSE06+rVV10": [-4.59, -1.89]}}, "landing_from_below": {"height_A": -3.51, "nearest_neighbours_A": {"B": [3.57], "N": [3.58]}, "guest_hirshfeld_moment_muB": 5.01, "guest_bader_charge_e": 0.05, "largest_move_of_a_sheet_atom_A": 0.03, "cell_moment_muB": {"r²SCAN+rVV10": 5.0, "HSE06+rVV10": 5.0, "rev-vdW-DF2": 5.0, "RPBE": 5.0}, "highest_filled_and_lowest_empty_level_from_the_upper_vacuum_eV": {"r²SCAN+rVV10": [-4.37, -2.58], "HSE06+rVV10": [-4.55, -1.81]}}, "deepest_minimum": {"height_A": -1.85, "nearest_neighbours_A": {"N": [1.89, 1.9]}, "guest_hirshfeld_moment_muB": 4.57, "guest_bader_charge_e": 1.23, "sheet_bonds_opened": ["N–N from 1.43 to 2.67 Å"], "largest_move_of_a_sheet_atom_A": 1.21, "cell_moment_muB": {"r²SCAN+rVV10": 5.0, "HSE06+rVV10": 5.0, "rev-vdW-DF2": 5.0, "RPBE": 5.0}, "highest_filled_and_lowest_empty_level_from_the_upper_vacuum_eV": {"r²SCAN+rVV10": [-4.3, -3.72], "HSE06+rVV10": [-5.14, -3.55]}}, "top_of_the_path": {"height_A": 2.04, "nearest_neighbours_A": {"N": [2.03]}, "guest_hirshfeld_moment_muB": 5.17, "guest_bader_charge_e": 0.46, "largest_move_of_a_sheet_atom_A": 0.54, "cell_moment_muB": {"r²SCAN+rVV10": 5.0, "HSE06+rVV10": 5.0, "rev-vdW-DF2": 5.0, "RPBE": 5.0}, "highest_filled_and_lowest_empty_level_from_the_upper_vacuum_eV": {"r²SCAN+rVV10": [-3.54, -2.33], "HSE06+rVV10": [-3.78, -2.31]}, "energy_of_bending_the_sheet_alone_eV": 1.16}, "path": {"about": "From above to below, in r²SCAN+rVV10. Energies count from the landing from above, and the images' include the smearing's entropy.", "steps": [{"minimum_eV": 0.0, "height_A": 3.09, "nearest_neighbours_A": {"N": [3.25, 3.25], "B": [3.54, 3.54, 3.63, 3.63]}}, {"hop": "climbed", "top_eV": 0.96, "images_height_A": [3.09, 2.04, 1.32, 1.3, 0.72, 0.48, -0.73, -1.2, -1.85], "images_eV": [0.0, 0.96, -0.13, -0.13, 0.66, 0.6, 0.2, 0.12, -0.9], "images_cell_moment_muB": [5.0, 5.0, 5.0, 5.0, 3.0, 3.0, 5.0, 5.0, 5.0], "its_dips_relaxed": [{"minimum_eV": -0.16, "height_A": 1.33, "nearest_neighbours_A": {"N": [1.87, 2.08, 2.19], "B": [2.23]}}]}, {"minimum_eV": -0.9, "height_A": -1.85, "nearest_neighbours_A": {"N": [1.89, 1.9]}}, {"hop": "climbed", "top_eV": 0.67, "images_height_A": [-1.85, -1.99, -2.3, -2.93, -2.12], "images_eV": [-0.9, -0.7, 0.67, 0.06, 0.14], "images_cell_moment_muB": [5.0, 5.0, 5.0, 5.0, 5.0], "its_dips_relaxed": [{"minimum_eV": 0.04, "height_A": -3.05, "nearest_neighbours_A": {"N": [3.06, 3.07]}}]}, {"minimum_eV": 0.14, "height_A": -2.12, "nearest_neighbours_A": {"B": [2.27]}}, {"hop": "climbed", "top_eV": 0.22, "images_height_A": [-2.12, -2.38, -3.03, -3.46, -3.51], "images_eV": [0.14, 0.22, 0.04, 0.06, 0.06], "images_cell_moment_muB": [5.0, 5.0, 5.0, 5.0, 5.0]}, {"minimum_eV": 0.06, "height_A": -3.51, "nearest_neighbours_A": {"B": [3.57], "N": [3.58]}}], "crosses_this_far_from_the_axis_A": 0.6, "higher_paths_tops_eV": [1.07, 1.07]}, "structures": {"about": "Cartesian positions in Å, from r²SCAN+rVV10, of the guest and of 24 of the sheet's atoms about its way.", "cell": [[13.253, 0.0, 0.0], [0.0, 19.338, 0.0], [0.0, 0.0, 14.0]], "empty": ["N -3.33 2.40 -0.68", "B -2.83 1.11 -0.91", "N -1.46 0.71 -0.86", "N 0.97 1.36 -0.62", "B -0.44 1.68 -0.63", "B -0.01 4.13 -0.19", "N -0.94 3.06 -0.43", "B -2.35 3.40 -0.40", "B 1.88 2.52 -0.53", "B 3.79 -1.11 -0.91", "B -2.35 -3.40 -0.40", "N -0.94 -3.06 -0.43", "N 2.93 0.00 -1.04", "B -0.01 -4.13 -0.19", "N -1.46 -0.71 -0.86", "B -0.44 -1.68 -0.63", "N 0.97 -1.36 -0.62", "B 1.54 0.00 -0.78", "N 1.41 -3.86 -0.24", "B 1.88 -2.52 -0.53", "N 3.30 -2.40 -0.68", "N -3.33 -2.40 -0.68", "B -2.83 -1.11 -0.91", "N -3.70 0.00 -1.04"], "landing_from_above": ["Mn -1.81 -0.01 2.27", "N -3.33 2.40 -0.68", "B -2.84 1.11 -0.92", "N -1.46 0.72 -0.88", "N 0.97 1.36 -0.62", "B -0.44 1.68 -0.63", "B -0.01 4.13 -0.17", "N -0.94 3.06 -0.43", "B -2.35 3.40 -0.39", "B 1.88 2.52 -0.51", "B 3.79 -1.11 -0.91", "B -2.35 -3.41 -0.42", "N -0.94 -3.06 -0.46", "N 2.93 0.00 -1.04", "B -0.01 -4.13 -0.20", "N -1.46 -0.71 -0.89", "B -0.44 -1.68 -0.65", "N 0.97 -1.36 -0.63", "B 1.54 0.00 -0.78", "N 1.41 -3.86 -0.26", "B 1.88 -2.52 -0.54", "N 3.30 -2.39 -0.69", "N -3.33 -2.40 -0.71", "B -2.84 -1.11 -0.94", "N -3.70 0.00 -1.06"], "landing_from_below": ["Mn -0.09 -3.07 -3.87", "N -3.33 2.40 -0.69", "B -2.83 1.11 -0.92", "N -1.46 0.71 -0.86", "N 0.97 1.36 -0.62", "B -0.44 1.68 -0.63", "B -0.01 4.13 -0.19", "N -0.94 3.06 -0.44", "B -2.35 3.40 -0.41", "B 1.88 2.52 -0.53", "B 3.79 -1.11 -0.91", "B -2.35 -3.40 -0.38", "N -0.94 -3.05 -0.40", "N 2.93 0.00 -1.04", "B -0.01 -4.13 -0.16", "N -1.46 -0.71 -0.85", "B -0.44 -1.68 -0.61", "N 0.97 -1.36 -0.60", "B 1.54 0.00 -0.77", "N 1.41 -3.85 -0.22", "B 1.88 -2.52 -0.51", "N 3.30 -2.39 -0.67", "N -3.32 -2.39 -0.67", "B -2.83 -1.11 -0.91", "N -3.70 0.00 -1.05"], "deepest_minimum": ["Mn -0.65 0.00 -2.96", "N -3.31 2.35 -0.63", "B -2.80 1.22 -1.37", "N -1.47 1.34 -1.90", "N 0.90 1.41 -0.93", "B -0.51 1.91 -1.03", "B 0.00 4.13 -0.04", "N -0.95 3.09 -0.31", "B -2.37 3.37 -0.26", "B 1.85 2.53 -0.65", "B 3.78 -1.11 -0.99", "B -2.37 -3.37 -0.27", "N -0.95 -3.09 -0.31", "N 2.90 0.00 -1.13", "B 0.00 -4.13 -0.04", "N -1.47 -1.33 -1.90", "B -0.51 -1.91 -1.03", "N 0.90 -1.41 -0.93", "B 1.47 0.00 -1.01", "N 1.40 -3.85 -0.23", "B 1.85 -2.53 -0.65", "N 3.29 -2.40 -0.76", "N -3.31 -2.35 -0.63", "B -2.80 -1.22 -1.37", "N -3.61 0.00 -1.41"], "top_of_the_path": ["Mn -0.94 -0.40 1.30", "N -3.32 2.35 -0.27", "B -2.82 1.06 -0.47", "N -1.44 0.72 -0.32", "N 0.96 1.39 -0.64", "B -0.43 1.74 -0.44", "B 0.00 4.17 -0.14", "N -0.94 3.10 -0.30", "B -2.35 3.40 -0.16", "B 1.88 2.55 -0.55", "B 3.79 -1.09 -0.90", "B -2.36 -3.46 -0.69", "N -0.94 -3.15 -0.68", "N 2.92 0.02 -1.04", "B -0.01 -4.19 -0.35", "N -1.44 -0.81 -1.16", "B -0.45 -1.77 -0.81", "N 0.96 -1.37 -0.70", "B 1.52 0.01 -0.82", "N 1.40 -3.87 -0.34", "B 1.87 -2.53 -0.59", "N 3.30 -2.39 -0.69", "N -3.33 -2.44 -0.96", "B -2.82 -1.13 -1.06", "N -3.67 -0.01 -0.83"]}, "run_times": ["relaxation with r²SCAN+rVV10 in our DFT code (2 atoms): 4 s on 8 vCPUs (AMD EPYC).", "starting structures, relaxed by the learned potential PET-MAD-S 1.6 (96 atoms): 104 s on 4 vCPUs (AMD EPYC).", "relaxation with r²SCAN+rVV10 in our DFT code (96 atoms): 42 s on 16 vCPUs (AMD EPYC).", "r²SCAN+rVV10 relaxations in our DFT code, with searches for lower electronic states, 23 runs (96 to 97 atoms): 32 to 1,136 s each on 16 vCPUs (AMD EPYC, AMD EPYC 9755, Intel Xeon).", "a search for resting places and paths, by the learned potential PET-MAD-S 1.6 (97 atoms): 2,208 s on 8 vCPUs (AMD EPYC).", "r²SCAN+rVV10 climbing elastic band in our DFT code, with a search for lower electronic states at its top, 8 runs (97 atoms): 1,514 to 3,871 s each on 16 vCPUs (Intel Xeon).", "single points in our DFT code, with searches for lower electronic states, by r²SCAN+rVV10, rev-vdW-DF2, RPBE, 6 runs (1 to 97 atoms): 64 to 390 s each on 16 vCPUs (AMD EPYC, Intel Xeon).", "HSE06+rVV10 single point in our DFT code, started from r²SCAN+rVV10's, with searches for lower electronic states, 4 runs (97 atoms): 255 to 842 s each on 16 vCPUs (AMD EPYC, Intel Xeon).", "single points in our DFT code, with searches for lower electronic states, by r²SCAN+rVV10 (96 atoms): 41 s on 16 vCPUs (Intel Xeon).", "HSE06+rVV10 single point in our DFT code, started from r²SCAN+rVV10's, with searches for lower electronic states, 2 runs (1 to 96 atoms): 12 to 18 s each on one H200.", "r²SCAN+rVV10 relaxation of the solid metal in our DFT code (2 atoms): 24 s on 8 vCPUs (AMD EPYC)."]}